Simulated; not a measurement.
{"material": "P6₃/mmc V₂GaC(0001) on Cmcm ScSi(001)", "family": "joints between two conductors", "design": {"substrate": "ScSi", "film": "V2GaC", "fit": 1}, "method": "One abrupt interface between two stoichiometric slabs in vacuum, at 0 K, with the film strained to the substrate. Each crystal was relaxed beforehand in r²SCAN+rVV10 in VASP. The learned potential PET-MAD ranked its faces and endings, and with D3 chose the arrangement, and but for a ferromagnet set the film's thinning and inner displacements and each slab's far face, which DFT holds as they are. r²SCAN+rVV10 in our DFT code (PAW, 480 eV, dipole correction) relaxed up to 6 Å on each side of the interface, and the same atoms of each slab alone, for up to three pairs of endings. The values are those of the pair with the highest work of separation less what its two cuts cost in the potential.", "check_against_measurements": {"summary": "The works were compared with published values for 30 pairs. The 6 pairs of solid elements, whose values rest on estimated surface energies, were 0.27 J/m² off (root mean square), but the 24 of a metal on a carbide, nitride or boride, mostly measured as liquid drops and then raised by 28% (the median by which the solid metals' calculated surface energies exceed their liquids' measured surface tensions), were 1.3 J/m² too high on average, and their differences hardly beat predicting none (1.15 against 1.26 J/m²). The work functions of 41 faces, nearly all of elements, were 0.31 eV off, and 0.11 eV too low on average. Works between other compounds, and the distance, are unchecked. About a fifth of the library was added after this comparison: most of its magnets, ordered alloys and semimetals, every crystal of over 24 atoms, and those with Pr, Nd or a noble gas.", "properties": {"work of separation": {"bar": "missed, with an error in a change of 1.18 J/m², against a bar of 0.45 and 1.44 for predicting no change", "least_change_taken_as_resolved": "1.45 J/m²"}, "contact potential": {"bar": "missed, with an error in a change of 0.41 eV, against a bar of 0.30 and 0.82 for predicting no change", "least_change_taken_as_resolved": "0.45 eV"}}}, "warnings": ["Nothing tests whether the two crystals would react, or whether this interface could be grown. Other faces, endings or oxygen contents can give very different values."], "substrate": {"formula": "ScSi", "space_group": "Cmcm", "lattice_lengths_A": [3.986, 9.885, 3.663], "face": "(001)", "cells_in_the_ending": 1, "outer_planes_before_relaxing": "ScSi, ScSi at 1.8 Å", "bare_work_function_eV": 3.71}, "film": {"formula": "V2GaC", "space_group": "P6_3/mmc", "lattice_lengths_A": [2.912, 2.912, 12.758], "face": "(0001)", "cells_in_the_ending": 1, "outer_planes_before_relaxing": "V, C at 1.1 Å, V at 2.2 Å", "bare_work_function_eV": 4.83}, "fit": "8 cells of V₂GaC(0001) on 3 of ScSi(001), with [1-540] along [310], in 59.1 Å² and 106 atoms; the film is strained by +2.7% and −2.0% in the plane and −0.2% along its normal", "values": {"work_of_separation_J_per_m2": 3.52, "shortest_distance_across_A": 2.45, "contact_potential_eV": 1.12}, "standard_errors": {}, "definitions": {"work_of_separation_J_per_m2": "The energy to part the interface into two relaxed slabs, with the film still strained.", "shortest_distance_across_A": "The shortest distance between an atom of the substrate and one of the film.", "contact_potential_eV": "The film's work function less the substrate's, on the bare faces that join."}, "search": ["the learned potential PET-MAD, with D3's dispersion, relaxed 32 placings of 2 pairs of endings, and has a work of separation of 4.09 J/m² for this one", "ScSi ends, before relaxing and in one cell of its face, in ScSi, ScSi at 1.8 Å", "V₂GaC ends, before relaxing and in one cell of its face, in V, C at 1.1 Å, V at 2.2 Å"], "other_endings": [], "bonding": "shortest distance across 2.45 Å (V–Si, the film's atom first); contacts within 1.17 times their covalent radii and 0.7 Å of both atoms' shortest: V–Si 15.2 per nm² at 2.45–2.79 Å, V–Sc 11.8 per nm² at 2.70–2.98 Å", "structure": {"cell_A": [[5.979, 4.942, 0.0], [-5.979, 4.942, 0.0], [0.0, 0.0, 38.4]], "symbols": "Sc Si Sc Si Sc Si Sc Si Sc Si Sc Si Sc Si Sc Si Sc Si Sc Si Sc Si Sc Si Sc Si Sc Si Sc Si Sc Si Sc Si Sc Si Sc Si Sc Si Sc Si Ga V C V Ga V C V Ga V C V Ga V C V Ga V C V Ga V C V Ga V C V Ga V C V Ga V C V Ga V C V Ga V C V Ga V C V Ga V C V Ga V C V Ga V C V Ga V C V", "substrate_atoms": 42, "positions_from_the_learned_potential_A": [[-0.0, 8.52, 7.42], [0.0, 5.54, 7.3], [1.99, 6.3, 9.18], [-3.99, 4.14, 9.21], [-0.0, 8.47, 11.04], [-0.0, 5.71, 11.04], [1.99, 6.32, 12.86], [-3.99, 4.15, 12.86], [-0.01, 8.46, 14.66], [-0.01, 5.72, 14.66], [1.99, 6.28, 16.44], [-3.99, 4.09, 16.45], [-0.11, 8.28, 18.08], [0.15, 5.58, 18.43], [1.99, 3.58, 7.42], [-3.99, 5.54, 7.3], [-1.99, 6.3, 9.18], [3.99, 4.14, 9.21], [1.99, 3.53, 11.04], [-3.99, 5.71, 11.04], [-1.99, 6.32, 12.86], [3.99, 4.15, 12.86], [1.99, 3.51, 14.66], [-3.99, 5.72, 14.7], [-2.0, 6.24, 16.57], [3.95, 4.12, 16.44], [1.99, 3.4, 18.15], [-3.99, 5.25, 18.53], [-1.99, 3.58, 7.42], [3.99, 5.54, 7.3], [0.0, 1.36, 9.18], [0.0, 4.14, 9.21], [-1.99, 3.53, 11.04], [3.99, 5.71, 11.04], [0.0, 1.38, 12.86], [-0.0, 4.15, 12.86], [-1.98, 3.52, 14.66], [4.0, 5.72, 14.66], [0.0, 1.29, 16.57], [0.03, 4.12, 16.44], [-1.89, 3.34, 18.08], [3.83, 5.57, 18.43], [-2.49, 5.84, 31.1], [1.99, 1.72, 29.02], [-2.5, 7.47, 27.93], [-2.5, 5.82, 26.83], [1.99, 1.72, 24.75], [-2.47, 5.83, 22.69], [-2.48, 7.47, 21.58], [1.99, 1.73, 20.54], [-1.0, 3.37, 31.1], [-2.49, 4.19, 29.02], [-1.0, 5.0, 27.93], [-1.0, 3.34, 26.83], [-2.5, 4.15, 24.74], [-1.01, 3.34, 22.64], [-1.01, 5.02, 21.56], [-2.56, 4.26, 20.52], [0.5, 0.9, 31.1], [-1.0, 1.72, 29.02], [0.49, 2.53, 27.93], [0.49, 0.87, 26.83], [-1.03, 1.7, 24.74], [0.47, 0.89, 22.69], [0.48, 2.53, 21.58], [-1.0, 1.71, 20.41], [-3.98, 3.37, 31.1], [0.5, 9.13, 29.02], [-3.99, 5.0, 27.93], [-3.99, 3.34, 26.83], [0.5, 9.09, 24.74], [1.99, 8.22, 22.61], [-3.99, 5.03, 21.68], [0.56, 9.2, 20.52], [3.49, 5.84, 31.1], [1.99, 6.66, 29.02], [-2.5, 2.53, 27.93], [3.48, 5.82, 26.83], [1.99, 6.63, 24.73], [3.46, 5.83, 22.61], [-2.51, 2.52, 21.46], [1.99, 6.57, 20.22], [-1.0, 8.31, 31.1], [3.49, 4.19, 29.02], [4.98, 5.0, 27.93], [-1.0, 8.29, 26.83], [3.49, 4.18, 24.73], [-0.98, 8.28, 22.64], [4.99, 5.02, 21.56], [3.54, 4.16, 20.48], [0.5, 5.84, 31.1], [-1.0, 6.66, 29.02], [0.49, 7.47, 27.93], [0.49, 5.82, 26.83], [-0.97, 6.65, 24.74], [0.52, 5.83, 22.61], [0.51, 7.46, 21.46], [-1.0, 6.65, 20.4], [1.99, 3.37, 31.1], [0.5, 4.19, 29.02], [1.99, 5.0, 27.93], [1.99, 3.34, 26.83], [0.49, 4.18, 24.73], [1.99, 3.37, 22.65], [1.99, 5.0, 21.48], [0.44, 4.16, 20.48]], "relaxed_positions_A": [[-0.0, 8.52, 7.42], [0.0, 5.54, 7.3], [1.99, 6.3, 9.18], [-3.99, 4.14, 9.21], [-0.0, 8.47, 11.04], [-0.0, 5.71, 11.04], [1.99, 6.32, 12.86], [-3.99, 4.15, 12.86], [-0.01, 8.52, 14.69], [-0.03, 5.75, 14.67], [1.99, 6.3, 16.43], [-3.99, 4.12, 16.5], [-0.12, 8.3, 18.13], [0.15, 5.59, 18.49], [1.99, 3.58, 7.42], [-3.99, 5.54, 7.3], [-1.99, 6.3, 9.18], [3.99, 4.14, 9.21], [1.99, 3.53, 11.04], [-3.99, 5.71, 11.04], [-1.99, 6.32, 12.86], [3.99, 4.15, 12.86], [1.99, 3.56, 14.67], [-3.99, 5.75, 14.71], [-2.01, 6.25, 16.65], [3.95, 4.16, 16.47], [1.99, 3.47, 18.21], [-3.99, 5.22, 18.62], [-1.99, 3.58, 7.42], [3.99, 5.54, 7.3], [0.0, 1.36, 9.18], [0.0, 4.14, 9.21], [-1.99, 3.53, 11.04], [3.99, 5.71, 11.04], [0.0, 1.38, 12.86], [0.0, 4.15, 12.86], [-1.99, 3.57, 14.69], [4.01, 5.75, 14.67], [0.02, 1.31, 16.65], [0.03, 4.16, 16.47], [-1.88, 3.36, 18.14], [3.83, 5.59, 18.49], [-2.49, 5.86, 31.14], [1.99, 1.74, 29.06], [-2.49, 7.5, 27.97], [-2.49, 5.84, 26.87], [1.99, 1.71, 24.79], [-2.47, 5.86, 22.74], [-2.48, 7.49, 21.61], [1.99, 1.76, 20.57], [-0.99, 3.39, 31.14], [-2.49, 4.21, 29.06], [-1.0, 5.03, 27.97], [-1.0, 3.37, 26.87], [-2.5, 4.15, 24.78], [-1.01, 3.36, 22.69], [-1.0, 5.04, 21.61], [-2.54, 4.28, 20.58], [0.5, 0.92, 31.14], [-1.0, 1.74, 29.06], [0.5, 2.56, 27.97], [0.49, 0.9, 26.87], [-1.03, 1.69, 24.79], [0.48, 0.92, 22.74], [0.48, 2.55, 21.61], [-1.0, 1.72, 20.47], [-3.98, 3.39, 31.14], [0.5, 9.15, 29.06], [-3.99, 5.03, 27.97], [-3.99, 3.37, 26.87], [0.5, 9.09, 24.78], [1.99, 8.25, 22.68], [-3.99, 5.05, 21.72], [0.54, 9.23, 20.58], [3.49, 5.86, 31.14], [1.99, 6.68, 29.06], [-2.49, 2.56, 27.97], [3.48, 5.84, 26.87], [1.99, 6.62, 24.78], [3.47, 5.85, 22.68], [-2.51, 2.54, 21.51], [1.99, 6.6, 20.32], [-0.99, 8.34, 31.14], [3.49, 4.21, 29.06], [4.98, 5.03, 27.97], [-1.0, 8.31, 26.87], [3.49, 4.16, 24.78], [-0.99, 8.3, 22.69], [4.98, 5.04, 21.61], [3.53, 4.19, 20.52], [0.5, 5.86, 31.14], [-1.0, 6.68, 29.06], [0.5, 7.5, 27.97], [0.49, 5.84, 26.87], [-0.97, 6.64, 24.79], [0.51, 5.85, 22.68], [0.51, 7.49, 21.51], [-1.0, 6.67, 20.47], [2.0, 3.39, 31.14], [0.5, 4.21, 29.06], [1.99, 5.03, 27.97], [1.99, 3.37, 26.87], [0.49, 4.16, 24.78], [1.99, 3.4, 22.7], [1.99, 5.02, 21.53], [0.45, 4.19, 20.52]], "largest_force_eV_per_A": 0.025}, "run_times": ["structure search with the learned potential PET-MAD and D3 (106 atoms): 110 s on 16 vCPUs (AMD EPYC).", "r²SCAN+rVV10 relaxation of a slab in our DFT code, 3 runs (42 to 106 atoms): 23 to 93 s each on 16 vCPUs (AMD EPYC).", "r²SCAN+rVV10 single point of a slab in our DFT code, 3 runs (42 to 106 atoms): 13 to 176 s each on 16 vCPUs (AMD EPYC)."]}